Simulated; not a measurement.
{"material": "A free film of polar orthorhombic (Pca2₁) ZrO2 with (101) faces, 12 layers of cations thick, at its crystal's own lattice, bare", "series": ["A free film of polar orthorhombic (Pca2₁) ZrO2 with (101) faces, at its crystal's own lattice, bare. What changes is the thickness.", "A free film of a compound in the phase polar orthorhombic (Pca2₁) with (101) faces, 12 layers of cations thick, at its crystal's own lattice, bare. What changes is the compound.", "A free film of ZrO2 with faces that come from the fluorite cube's {110}, 12 layers of cations thick, at its crystal's own lattice, bare. What changes is the phase and its face.", "A free film of polar orthorhombic (Pca2₁) ZrO2 with (101) faces, 12 layers of cations thick, at its crystal's own lattice. What changes is what cancels the polarisation's bound charge."], "method": "Plane-wave PAW DFT in VASP 6.6.1, with static nuclei and a 600 eV cutoff, on a neutral periodic film of Zr24O48 with 14 Å of vacuum and a dipole correction. It was cut from the crystal's r²SCAN+rVV10 structure (indexed on a cell of 5.273, 5.062 and 5.085 Å at 90.0°, 90.0° and 90.0°), with a face of 5.062 × 7.325 Å at 90.0°. Energies are on a 2×1 k-mesh that is shifted off Γ. Levels are on a 2×2 one with Γ, which can miss a band's edge, and so are HSE06's energies, as differences from r²SCAN+rVV10's. One-shot HSE06 is HSE06's energy and levels on r²SCAN+rVV10's orbitals, without self-consistency. There is no vibrational energy, substrate or electrode. The learned potential PET-MAD, with an electrostatic term of ours, relaxed 474 arrangements of a face on 1 cut between the layers of cations, with the inside held, and then 35 whole films. It also relaxed 15 starts made from the forms that like films take at another thickness or strain, in a smaller cell or in a like compound. This film comes from such a start. With steps from PET-MAD, r²SCAN+rVV10 relaxed 10 structures, and this is the lowest. The others ended +0.00, +0.82, +0.82, +0.82, +0.82, +0.82, +0.82, +0.82 and +1.40 eV from it. One that only DFT keeps may have little or no barrier against leaving its phase. No larger cell was searched, and no other phase unless this film or a like one fell into it. Every atom was free, with no symmetry. The other functionals' values are single points on that structure and on its crystal's. By our own marks, a film keeps its phase if at most a twentieth of its middle layers' bonds break, as few are new, and as vectors they lie within 0.35 Å of the crystal's on average. A bond that moves by over 1.2 Å counts as broken.", "known_errors": ["r²SCAN+rVV10's bare surface energies, as means over Wulff shapes, against 17 measured on oxides, nearly all by calorimetry on powders: 28% off on average (our mark is 25%), and 7 are too large in size; the changes between them are 79% off (mark 50%), and 37 of 49 go the right way. This missed our marks. The measurements disagree too: monoclinic ZrO2 has 3.45 J/m² by its heat of solution (Radha et al., 2009), and 1.93 by that of adsorbing water (Drazin and Castro, 2015).", "r²SCAN+rVV10's shifts of the outer atoms, against 18 from diffraction on TiO2, Al2O3, MgO and ZnO: 64% off on average (our mark is 40%), and 12 are too large in size; 16 of 18 have the right sign. This missed our marks.", "The crystals' ionisation energies in HSE06, one-shot or self-consistent, against 9 from photoemission on oxides and GaN: 7% off on average (our mark is 10%), and 3 are too large in size; the changes between them are 71% off (mark 50%), and 24 of 27 go the right way. This missed our marks.", "A search with twice the effort, from another seed, found a lower form, by over 0.02 J/m², in 0 of 40 bare films that keep their phase. The largest gain was 0.00 J/m², or 0% of their mean surface energy.", "The records give the forms so found, but a film with no such start may have missed as much.", "In PBEsol, Quantum ESPRESSO's energies for each area differ from VASP's by 1.1% on average, in 82 of our bare films.", "On average over the 319 of our bare ZrO2 films that had both, one-shot HSE06 differs from self-consistent HSE06 by 0.2% in the energy for each area, +0.05 eV (+0.6%) in the ionisation energy and +0.12 eV (+2.4%) in the gap."], "doubts": ["Some of these results are doubtful; see the notes after them."], "thickness_at_the_crystal's_density_nm": 2.2, "r²SCAN+rVV10_phase": "Of the 81 bonds that its middle has as cut, it has broken 20, and it has made 8 new. As vectors they lie 0.72 Å from the crystal's. The coordination there is 6.8. So it has left its phase, as it was cut. Of the compound's crystals that we calculated, each turned and strained to fit, the nearest to its middle is polar orthorhombic (Pca2₁), with the atoms a root-mean-square 0.02 Å off, and the next is non-polar orthorhombic (Pbcn), at 0.37 Å. So it may be the same phase turned or shifted.", "energies": {"about": "The film's energy over that of its crystal, for the area of its two faces, so it's their mean.", "excess_energy_J_per_m2": {"r²SCAN+rVV10": 1.91, "r²SCAN": 1.68, "PBEsol": 1.546, "LDA": 1.733, "one-shot HSE06": 1.555, "spread_as_percent_of_the_main_value": 19}, "the_compound's_usual_phase": "monoclinic (P2₁/c)", "the_film's_energy_over_that_phase's_crystal_meV_per_cation": {"r²SCAN+rVV10": 403.1, "r²SCAN": 374.1, "PBEsol": 350.5, "LDA": 374.3, "one-shot HSE06": 362.2}, "its_own_crystal's_part_of_that_meV_per_cation": {"r²SCAN+rVV10": 34.8, "r²SCAN": 50.0, "PBEsol": 52.3, "LDA": 40.1, "one-shot HSE06": 62.4}}, "r²SCAN+rVV10_stress": {"about": "The film's stress beyond its crystal's, as the mean of its two faces. It's positive where a face would shrink, and x is along the cell's first axis.", "excess_stress_N_per_m": {"xx": -3.76, "yy": 1.03, "xy": -0.05}}, "r²SCAN+rVV10_polarisation": {"the_crystal's_bound_charge_by_formal_charges": "0.91 e on each face of the cell (39 μC/cm²), positive on the bottom"}, "levels_eV": {"the_top's_vacuum_over_the_bottom's": {"r²SCAN+rVV10": 0.01, "r²SCAN": 0.01, "PBEsol": 0.01, "LDA": 0.01}, "about_the_edges": "Against the vacuum beside each face. The film's own edges are its last filled and first empty levels, wherever in the film they lie.", "the_film's_own_edges": {"r²SCAN+rVV10": {"top": {"ionisation_energy": 5.77, "electron_affinity": 1.82}, "bottom": {"ionisation_energy": 5.78, "electron_affinity": 1.83}, "gap": 3.95}, "one-shot HSE06": {"top": {"ionisation_energy": 6.52, "electron_affinity": 1.38}, "bottom": {"ionisation_energy": 6.53, "electron_affinity": 1.38}, "gap": 5.14}}}, "r²SCAN+rVV10_structure": {"about": "Coordinations are Hoppe's effective ones, with their weighted bond lengths. An anion's charge is Bader's, with its hydrogens'. A face's anions are those down to 1.2 Å under its outer layer of cations.", "space_group_within_0.05_A": "P2_1", "its_cut_leaves_two_like_faces": false, "the_crystal": {"coordination": 6.8, "bond_A": 2.148, "bader_charge_e": 2.68, "anions": ["4 O on 3 cations at 2.12 Å, -1.33 e", "4 O on 4 cations at 2.19 Å, -1.35 e"]}, "layers_of_cations_from_the_top": {"coordination": [5.2, 6.6, 6.8, 6.8, 6.8, 6.8, 6.8, 6.8, 6.8, 6.8, 6.6, 5.2], "bond_A": [2.074, 2.142, 2.143, 2.147, 2.147, 2.147, 2.147, 2.147, 2.147, 2.143, 2.142, 2.074], "bader_charge_e": [2.59, 2.67, 2.68, 2.68, 2.68, 2.68, 2.68, 2.68, 2.68, 2.68, 2.67, 2.59]}, "spacings_between_them_A": [1.333, 2.206, 1.527, 2.088, 1.581, 2.066, 1.581, 2.088, 1.527, 2.206, 1.332], "their_changes_from_the_crystal's_percent": [-27.1, 20.5, -16.5, 14.1, -13.6, 12.9, -13.6, 14.1, -16.6, 20.5, -27.2], "each_face's_anions_and_any_foreign_ones_inside": {"top": ["1 O on 2 cations at 2.01 Å, -1.26 e", "4 O on 3 cations at 2.12 Å, -1.32 e"], "bottom": ["1 O on 2 cations at 2.01 Å, -1.26 e", "4 O on 3 cations at 2.12 Å, -1.32 e"]}, "cell_A": [[5.062, 0.0, 0.0], [0.0, 7.325, 0.0], [0.0, 0.0, 34.4]], "fractional_positions": {"O": "0.9887 0.9483 0.7971; 0.4241 0.3450 0.7961; 0.5057 0.9638 0.7910; 0.9164 0.4692 0.7810; 0.3978 0.6754 0.7580; 0.0000 0.1780 0.7360; 0.8977 0.7858 0.7326; 0.5039 0.1883 0.7323; 0.9994 0.4712 0.6924; 0.3894 0.8655 0.6910; 0.5004 0.4861 0.6881; 0.8881 0.9863 0.6659; 0.3887 0.1931 0.6524; 0.9986 0.6917 0.6298; 0.8882 0.3165 0.6275; 0.4985 0.7102 0.6266; 0.9987 0.9904 0.5856; 0.3860 0.3857 0.5847; 0.4990 0.0079 0.5818; 0.8844 0.5078 0.5591; 0.3855 0.7138 0.5465; 0.9984 0.2133 0.5242; 0.8861 0.8368 0.5214; 0.4986 0.2316 0.5206; 0.9985 0.5107 0.4793; 0.3861 0.9055 0.4785; 0.4984 0.5290 0.4757; 0.8853 0.0286 0.4533; 0.3845 0.2346 0.4407; 0.9990 0.7345 0.4181; 0.8860 0.3566 0.4152; 0.4988 0.7518 0.4143; 0.9985 0.0321 0.3733; 0.3883 0.4257 0.3724; 0.4987 0.0505 0.3701; 0.8886 0.5490 0.3474; 0.3884 0.7559 0.3340; 0.0006 0.2562 0.3118; 0.8896 0.8767 0.3089; 0.4997 0.2709 0.3075; 0.0042 0.5538 0.2676; 0.3982 0.9568 0.2673; 0.5003 0.5642 0.2640; 0.8981 0.0668 0.2418; 0.4176 0.2730 0.2188; 0.0064 0.7784 0.2089; 0.9248 0.3970 0.2038; 0.4895 0.7940 0.2029", "Zr": "0.7546 0.7317 0.7844; 0.7356 0.1929 0.7834; 0.2495 0.9464 0.7454; 0.2543 0.4234 0.7449; 0.7551 0.2375 0.6833; 0.7465 0.7138 0.6788; 0.2507 0.4620 0.6385; 0.2503 0.9463 0.6348; 0.7505 0.7554 0.5776; 0.7489 0.2383 0.5742; 0.2496 0.9836 0.5318; 0.2499 0.4667 0.5282; 0.7499 0.2757 0.4717; 0.7497 0.7587 0.4681; 0.2488 0.5039 0.4256; 0.2507 0.9871 0.4223; 0.7504 0.7960 0.3651; 0.7510 0.2802 0.3614; 0.2465 0.0282 0.3211; 0.2553 0.5047 0.3166; 0.7545 0.3189 0.2551; 0.7500 0.7957 0.2544; 0.2360 0.5491 0.2165; 0.2551 0.0108 0.2155"}}, "notes_on_the_results": {"doubts": ["This film has left the phase that it was cut from, so its values are those of the lowest form that was found, and its energy for each area isn't that phase's surface energy. "]}, "run_times": ["a crystal's r²SCAN+rVV10 relaxation in VASP, with steps from PET-MAD, 10 runs (12 to 24 atoms): 274 to 1,537 s each on 16 vCPUs (AMD EPYC, Intel Xeon).", "a search of the faces with the learned potential PET-MAD, 2 runs (72 atoms): 429 to 495 s each on 16 vCPUs (Intel Xeon).", "a film's r²SCAN+rVV10 relaxation in VASP, with steps from PET-MAD, 28 runs (72 atoms): 659 to 6,492 s each on 16 vCPUs (AMD EPYC, Intel Xeon).", "relaxations with the learned potential PET-MAD, 3 runs (72 atoms): 112 to 191 s each on 8 vCPUs (AMD EPYC).", "a film's single points in VASP, in r²SCAN+rVV10, r²SCAN, PBEsol and the LDA, with Bader's charges by critic2 (72 atoms): 1,325 s on 16 vCPUs (AMD EPYC).", "a film's one-shot HSE06 single point in VASP, after one in r²SCAN+rVV10 (72 atoms): 1,826 s on 16 vCPUs (Intel Xeon).", "a crystal's single points in VASP, in r²SCAN+rVV10, r²SCAN, PBEsol and the LDA, with Bader's charges by critic2 (12 atoms): 180 s on 8 vCPUs (AMD EPYC).", "a crystal's one-shot HSE06 single point in VASP, after one in r²SCAN+rVV10, 3 runs (12 atoms): 143 to 197 s each on 8 vCPUs (AMD EPYC, Intel Xeon).", "a crystal's single points in VASP, in r²SCAN+rVV10, r²SCAN, PBEsol and the LDA, with Bader's charges by critic2, 2 runs (12 atoms): 179 to 240 s each on 16 vCPUs (AMD EPYC).", "a crystal's r²SCAN+rVV10 relaxation in VASP, with steps from PET-MAD, 2 runs (12 atoms): 330 to 446 s each on 8 vCPUs (Intel Xeon)."]}